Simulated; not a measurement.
{"formula": "Cu(BF4)F", "space_group": "C2/c", "property": "band gap", "method": {"name": "HSE06, without phonons or spin–orbit coupling", "program": "dft", "known_error": "In our tests on 44 magnetic insulators of 3d metals, HSE06 missed the measured gap, mostly an edge of absorption, by 0.7 eV on average, and was usually too wide."}, "notes": ["Excitations within a partly filled d shell can absorb light far below this gap.", "Coordinates of k are in the reciprocal axes of the conventional cell.", "The remaining notes are on the crystal's structure and ground state.", "r²SCAN can choose the wrong magnetic order, or give one to a crystal that really has none."], "caution": "The crystal's structure or ground state is in some doubt; see the notes after the results.", "structure": {"cell": {"a": 6.926, "b": 7.978, "c": 6.825, "beta": 114.98}, "sites": [["Cu", "4a", 0, 0, 0], ["B", "4e", 0, 0.3346, 0.25], ["F", "4e", 0, 0.9131, 0.25], ["F", "8f", 0.0899, 0.2307, 0.1419], ["F", "8f", 0.1593, 0.4329, 0.4001]], "relaxed_in": "r²SCAN", "starting_structure": "a calculated one from the Alexandria database"}, "values": {"band_gap_eV": 5.14, "gap_type": "indirect, but nearly direct", "valence_top_at": "zone-boundary point k = (0.5, 0.5, 0)", "conduction_bottom_at": "zone-boundary point k = (0.5, 0.5, −0.5)", "least_direct_gap_eV": 5.15, "least_direct_gap_at": "zone-boundary point k = (0.5, 0.5, −0.5)", "sizes_of_the_largest_moments_within_atomic_spheres_μB": {"Cu": 0.82}}, "ground_state": {"method": "r²SCAN", "program": "dft", "energy_above_hull_meV_per_atom": 0, "band_gap_eV": 1.63, "magnetic_order": "antiferromagnetic"}, "notes_on_the_results": {"notes": ["The remaining notes are on the crystal's structure and ground state.", "Learned potentials relaxed some other structures of this formula and put them higher, and DFT didn't calculate them, so one may still be lower."]}, "run_times": {"this_property": ["HSE06 single point with band energies, 2 runs (14 atoms, 45 k-points, spin-polarised): 31 s (bands at 2 k-points) and 35 s (bands at 7 k-points) on 16 vCPUs (AMD EPYC)."]}}